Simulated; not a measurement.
{"material": "La(001) on LaScO₃(010) (orthorhombic perovskite structure)", "family": "metal films on oxides and halides", "design": {"metal": "La(001)", "substrate": "LaScO3(010)"}, "interface": "La(001) on LaScO₃(010) (orthorhombic perovskite structure)", "metal_structure": "fcc", "model": "A clean film on a clean face, at 0 K. It is strained to a common cell with at least six of its atoms to a layer, and never to a smaller one or a multiple of that, even where the two lattices match, so it usually meets the face at many different sites. The work of adhesion is the work to part them, or twice the metal's surface energy if that is less. The contact angle follows from it by the Young–Dupré equation.", "method": "r²SCAN+rVV10 with PAW, in the DFT code. The learned potential PET-MAD searched for the face's reconstruction and the film's placing, and DFT relaxed the lowest that it found, with the ceramic's lower half held and the film's outer layers rigid. There is no dipole correction. The film was laid on two reconstructions. The first is from a search of the face's smallest cell, and the second is the lowest that fits this cell from further searches, of larger cells too. The work is counted from the more stable interface, which is the second, to the lower of the two bare slabs and of the two free films. The structures, the distances and the work before the sides relax are that interface's. The ceramic's surface energy is that of the lowest reconstruction that PET-MAD found in short searches of the face's smallest cell and of larger ones, by r²SCAN+rVV10, with its own PAW datasets and a smooth cutoff centred on 540 eV. It was relaxed on the slab's top, and the underside's share was taken off, so that the value is for a slab with it on both faces. A longer search might lower it. The metal's surface energy is for the film's own strain, by r²SCAN+rVV10, with its own PAW datasets and a smooth cutoff centred on 300 eV. The crystal was strained in the plane as the film is, and its planes' spacing was relaxed. A slab of eight such planes, with one cell in the plane and so no room to reconstruct, was relaxed, and counted from that crystal. With no strain that method gives 0.85 J/m², against 0.84 at 450 eV in the DFT code. Each material's crystal and the ceramic's surface energy were calculated once beforehand, and aren't among this design's timed runs. The crystals are from the DFT code.", "check_against_measurements": {"summary": "The work of adhesion was compared with published wetting, mostly read at second hand (Harding 1970, Ogino 1973, Li 1992, Gladkikh 2015, and others). Nearly all is of liquid drops, whose works were divided by 0.78, the median ratio of the liquids' measured tensions to the calculated surface energies. On 46 pairs, changes were 0.73 J/m² off, against 0.84 for predicting none, but changes of substrate alone were no better than predicting none, and Fe, Co and Ni on silica came out about 1 J/m² too low. So the least change is supported only for a change of metal. A single contact angle, fitted to all pairs, does better, at 0.60. Pairs that reacted in the laboratory were left out, though some are allowed here, such as Ti on MgO. The angle was not scored, and the height and the barrier are unchecked. Three pairs that were found later, on Y₂O₃ and BaTiO₃, were missed by 0.4 to 0.6 J/m², and leave those figures nearly as they are. Only 16 of the listed crystals were compared, so the rest are unchecked, as are films of Sb, Bi and compounds.", "properties": {"work of adhesion": {"bar": "missed, with an error in a change of 0.73 J/m² where at most 0.45 was allowed, and 73% of signs right where 80% were needed", "least_change_taken_as_resolved": "0.8 J/m²"}}, "failed": {"a work of adhesion's change between two substrates": "an error in a change of 0.68 J/m², against a bar of 0.45 and 0.60 for predicting no change"}}, "warnings": ["This face is polar, so half of its outermost plane was moved to the slab's other side. A real one may be compensated otherwise."], "caution": "Some of these results are doubtful; see the notes after them.", "work_of_adhesion_J_per_m2": 1.5, "work_to_part_J_per_m2": 1.5, "work_to_part_before_sides_relax_J_per_m2": 2.94, "work_to_part_by_PET_MAD_J_per_m2": 1.14, "given_back_as_sides_relax_J_per_m2": {"film": 0.56, "ceramic": 0.88}, "contact_angle_degrees": 37, "metal_surface_energy_J_per_m2": 0.83, "ceramic_surface_energy_mean_of_both_faces_J_per_m2": 1.75, "first_layer_above_highest_ceramic_atom_angstrom": 0.7, "first_layer_to_nearest_ceramic_atom": {"La–Sc": {"least_angstrom": 3.2, "mean_angstrom": 3.54, "film_atoms": 9, "film_atoms_near_the_least": 5, "near_means_within_angstrom": 0.35}, "La–O": {"least_angstrom": 2.32, "mean_angstrom": 2.49, "film_atoms": 9, "film_atoms_near_the_least": 7, "near_means_within_angstrom": 0.35}, "La–La": {"least_angstrom": 3.5, "mean_angstrom": 3.81, "film_atoms": 9, "film_atoms_near_the_least": 6, "near_means_within_angstrom": 0.35}}, "in_the_top_angstrom_of_a_cell_of_the_bare_face": "8 O and 4 Sc, over the 4 cells that the film spans, for the reconstruction under the film", "area_angstrom2": 130.9, "film_principal_strains": [0.0411, 0.021], "angle_as_laid_between_film_shortest_in_plane_bond_and_face_shortest_repeat_degrees": 0.0, "k_mesh": [2, 2, 1], "electron_barrier_with_HSE06_edges_eV": 1.61, "ceramic_HSE06_gap_on_its_mesh_eV": 5.86, "barrier_range_over_the_middle_atoms_eV": 0.45, "barrier_definition": "The bulk's HSE06 conduction edge, lined up on the electrostatic potential at the slab's middle atoms, less the slab's r²SCAN+rVV10 Fermi level. The range is the span of those atoms' line-ups. That span is between single sites of a thin, relaxed slab, and isn't the mean's error. In 173 test designs the innermost atoms alone moved the mean by at most about 0.25 eV.", "crystals": ["LaScO₃ is indexed in Pnma, with a = 5.776 Å, b = 8.071 Å, c = 5.665 Å, as DFT relaxed it. It started from the Crystallography Open Database's entry 1532823, which PET-MAD relaxed first."], "structure_relaxed_by_PET_MAD": {"cell_angstrom": [[11.329, 0.0, 0.0], [0.0, 11.551, 0.0], [0.0, 0.0, 36.236]], "elements": ["Sc", "Sc", "Sc", "Sc", "O", "O", "O", "O", "O", "O", "O", "O", "La", "La", "La", "La", "La", "La", "La", "La", "O", "O", "O", "O", "O", "O", "O", "O", "O", "O", "O", "O", "O", "O", "O", "O", "Sc", "Sc", "Sc", "Sc", "Sc", "Sc", "Sc", "Sc", "O", "O", "O", "O", "O", "O", "O", "O", "La", "La", "La", "La", "La", "La", "La", "La", "O", "O", "O", "O", "O", "O", "O", "O", "O", "O", "O", "O", "O", "O", "O", "O", "Sc", "Sc", "Sc", "Sc", "Sc", "Sc", "Sc", "Sc", "O", "O", "O", "O", "O", "O", "O", "O", "La", "La", "La", "La", "La", "La", "La", "La", "O", "O", "O", "O", "O", "O", "O", "O", "O", "O", "O", "O", "O", "O", "O", "O", "Sc", "Sc", "Sc", "Sc", "Sc", "Sc", "Sc", "Sc", "O", "O", "O", "O", "O", "O", "O", "O", "La", "La", "La", "La", "La", "La", "La", "La", "O", "O", "O", "O", "O", "O", "O", "O", "O", "O", "O", "O", "O", "O", "O", "O", "Sc", "Sc", "Sc", "Sc", "La", "La", "La", "La", "La", "La", "La", "La", "La", "La", "La", "La", "La", "La", "La", "La", "La", "La", "La", "La", "La", "La", "La", "La", "La", "La", "La", "La", "La", "La", "La", "La", "La", "La", "La", "La"], "positions_angstrom": [[2.74, 2.979, 5.5], [2.74, 8.755, 5.5], [8.405, 2.979, 5.5], [8.405, 8.755, 5.5], [1.393, 1.767, 5.837], [1.393, 7.543, 5.837], [7.058, 1.767, 5.837], [7.058, 7.543, 5.837], [1.782, 4.508, 5.894], [1.782, 10.283, 5.894], [7.447, 4.508, 5.894], [7.447, 10.283, 5.894], [2.696, 0.258, 7.429], [2.696, 6.034, 7.429], [8.36, 0.258, 7.429], [8.36, 6.034, 7.429], [0.179, 3.242, 7.424], [0.179, 9.017, 7.424], [5.844, 3.242, 7.424], [5.844, 9.017, 7.424], [3.546, 2.675, 7.278], [3.546, 8.45, 7.278], [9.211, 2.675, 7.278], [9.211, 8.45, 7.278], [4.959, 5.476, 7.501], [4.959, 11.252, 7.501], [10.624, 5.476, 7.501], [10.624, 11.252, 7.501], [1.659, 4.567, 9.017], [1.659, 10.343, 9.017], [7.324, 4.567, 9.017], [7.324, 10.343, 9.017], [1.191, 1.709, 8.992], [1.191, 7.485, 8.992], [6.856, 1.709, 8.992], [6.856, 7.485, 8.992], [2.867, 2.889, 9.463], [2.867, 8.665, 9.463], [8.531, 2.889, 9.463], [8.531, 8.665, 9.463], [11.274, 0.015, 9.402], [11.274, 5.791, 9.402], [5.61, 0.015, 9.402], [5.61, 5.791, 9.402], [3.99, 1.208, 9.883], [3.99, 6.984, 9.883], [9.655, 1.208, 9.883], [9.655, 6.984, 9.883], [4.49, 4.072, 9.923], [4.49, 9.847, 9.923], [10.155, 4.072, 9.923], [10.155, 9.847, 9.923], [2.88, 5.53, 11.47], [2.88, 11.305, 11.47], [8.544, 5.53, 11.47], [8.544, 11.305, 11.47], [5.61, 2.636, 11.471], [5.61, 8.411, 11.471], [11.275, 2.636, 11.471], [11.275, 8.411, 11.471], [2.289, 3.058, 11.447], [2.289, 8.834, 11.447], [7.954, 3.058, 11.447], [7.954, 8.834, 11.447], [0.55, 0.185, 11.461], [0.55, 5.961, 11.461], [6.215, 0.185, 11.461], [6.215, 5.961, 11.461], [4.507, 4.068, 13.063], [4.507, 9.844, 13.063], [10.172, 4.068, 13.063], [10.172, 9.844, 13.063], [3.99, 1.18, 13.063], [3.99, 6.956, 13.063], [9.654, 1.18, 13.063], [9.654, 6.956, 13.063], [0.0, 0.0, 13.481], [0.0, 5.776, 13.481], [5.665, 0.0, 13.481], [5.665, 5.776, 13.481], [2.832, 2.888, 13.481], [2.832, 8.664, 13.481], [8.497, 2.888, 13.481], [8.497, 8.664, 13.481], [1.195, 1.662, 13.988], [1.19, 7.442, 13.982], [6.858, 1.659, 13.967], [6.856, 7.438, 13.974], [1.65, 4.552, 13.965], [1.644, 10.332, 13.968], [7.313, 4.548, 13.959], [7.305, 10.321, 13.962], [2.776, 0.248, 15.486], [2.792, 6.021, 15.477], [8.422, 0.226, 15.478], [8.441, 6.016, 15.466], [0.053, 3.129, 15.49], [0.066, 8.91, 15.487], [5.738, 3.112, 15.477], [5.726, 8.907, 15.472], [3.394, 2.693, 15.553], [3.378, 8.482, 15.517], [9.037, 2.66, 15.544], [9.054, 8.476, 15.532], [5.126, 5.548, 15.534], [5.13, 11.372, 15.545], [10.786, 5.579, 15.528], [10.76, 11.36, 15.537], [1.72, 4.657, 17.191], [1.677, 10.423, 17.158], [7.397, 4.634, 17.188], [7.377, 10.4, 17.228], [1.136, 1.767, 17.221], [1.125, 7.544, 17.252], [6.771, 1.739, 17.223], [6.792, 7.518, 17.174], [2.863, 2.927, 17.538], [2.84, 8.723, 17.495], [8.494, 2.844, 17.552], [8.525, 8.641, 17.532], [-0.033, 0.02, 17.518], [-0.014, 5.794, 17.512], [5.654, 11.542, 17.556], [5.67, 5.745, 17.529], [3.993, 1.218, 18.052], [3.999, 6.987, 17.895], [9.642, 1.188, 18.041], [9.655, 6.958, 17.95], [4.517, 4.096, 18.031], [4.49, 9.886, 17.948], [10.171, 4.071, 17.945], [10.169, 9.859, 18.016], [2.866, 5.66, 19.459], [2.86, 11.386, 19.592], [8.515, 5.46, 19.398], [8.498, 11.189, 19.511], [5.638, 2.558, 19.54], [5.647, 8.375, 19.379], [11.314, 2.698, 19.494], [11.377, 8.468, 19.544], [2.371, 3.202, 19.644], [2.391, 8.951, 19.56], [7.94, 3.096, 19.616], [7.993, 8.771, 19.609], [0.472, 0.178, 19.568], [0.454, 5.947, 19.585], [6.178, 0.073, 19.656], [6.244, 5.98, 19.592], [4.144, 1.396, 21.293], [4.077, 7.131, 20.913], [10.303, 4.016, 21.168], [9.996, 9.974, 21.38], [1.617, 10.268, 21.838], [1.633, 4.54, 22.258], [1.232, 1.597, 21.855], [1.14, 7.483, 21.685], [0.051, 11.452, 21.531], [0.097, 5.678, 21.621], [2.845, 8.553, 21.584], [2.756, 2.877, 21.632], [17.06, 11.308, 22.139], [17.126, 6.05, 22.093], [16.774, 14.389, 23.5], [13.804, 11.562, 23.666], [11.531, 8.589, 23.534], [11.315, 14.39, 23.5], [20.15, 11.524, 23.535], [19.688, 8.335, 22.008], [19.647, 14.767, 22.129], [18.899, 13.388, 25.571], [18.739, 9.179, 25.291], [17.941, 5.805, 25.443], [14.746, 13.539, 25.706], [15.062, 9.129, 25.31], [13.919, 5.292, 24.314], [11.06, 13.641, 26.462], [11.043, 10.234, 25.942], [9.756, 5.963, 25.051], [16.601, 11.564, 28.121], [16.601, 7.714, 28.121], [16.601, 15.415, 28.121], [12.825, 11.564, 28.121], [12.825, 7.714, 28.121], [12.825, 15.415, 28.121], [20.378, 11.564, 28.121], [20.378, 7.714, 28.121], [20.378, 15.415, 28.121], [18.49, 13.49, 30.736], [18.49, 9.639, 30.736], [18.49, 5.789, 30.736], [14.713, 13.49, 30.736], [14.713, 9.639, 30.736], [14.713, 5.789, 30.736], [10.937, 13.49, 30.736], [10.937, 9.639, 30.736], [10.937, 5.789, 30.736]]}, "structure_relaxed_by_DFT": {"cell_angstrom": [[11.329, 0.0, 0.0], [0.0, 11.551, 0.0], [0.0, 0.0, 36.236]], "elements": ["Sc", "Sc", "Sc", "Sc", "O", "O", "O", "O", "O", "O", "O", "O", "La", "La", "La", "La", "La", "La", "La", "La", "O", "O", "O", "O", "O", "O", "O", "O", "O", "O", "O", "O", "O", "O", "O", "O", "Sc", "Sc", "Sc", "Sc", "Sc", "Sc", "Sc", "Sc", "O", "O", "O", "O", "O", "O", "O", "O", "La", "La", "La", "La", "La", "La", "La", "La", "O", "O", "O", "O", "O", "O", "O", "O", "O", "O", "O", "O", "O", "O", "O", "O", "Sc", "Sc", "Sc", "Sc", "Sc", "Sc", "Sc", "Sc", "O", "O", "O", "O", "O", "O", "O", "O", "La", "La", "La", "La", "La", "La", "La", "La", "O", "O", "O", "O", "O", "O", "O", "O", "O", "O", "O", "O", "O", "O", "O", "O", "Sc", "Sc", "Sc", "Sc", "Sc", "Sc", "Sc", "Sc", "O", "O", "O", "O", "O", "O", "O", "O", "La", "La", "La", "La", "La", "La", "La", "La", "O", "O", "O", "O", "O", "O", "O", "O", "O", "O", "O", "O", "O", "O", "O", "O", "Sc", "Sc", "Sc", "Sc", "La", "La", "La", "La", "La", "La", "La", "La", "La", "La", "La", "La", "La", "La", "La", "La", "La", "La", "La", "La", "La", "La", "La", "La", "La", "La", "La", "La", "La", "La", "La", "La", "La", "La", "La", "La"], "positions_angstrom": [[2.74, 2.979, 5.5], [2.74, 8.755, 5.5], [8.405, 2.979, 5.5], [8.405, 8.755, 5.5], [1.393, 1.767, 5.837], [1.393, 7.543, 5.837], [7.058, 1.767, 5.837], [7.058, 7.543, 5.837], [1.782, 4.508, 5.894], [1.782, 10.283, 5.894], [7.447, 4.508, 5.894], [7.447, 10.283, 5.894], [2.696, 0.258, 7.429], [2.696, 6.034, 7.429], [8.36, 0.258, 7.429], [8.36, 6.034, 7.429], [0.179, 3.242, 7.424], [0.179, 9.017, 7.424], [5.844, 3.242, 7.424], [5.844, 9.017, 7.424], [3.546, 2.675, 7.278], [3.546, 8.45, 7.278], [9.211, 2.675, 7.278], [9.211, 8.45, 7.278], [4.959, 5.476, 7.501], [4.959, 11.252, 7.501], [10.624, 5.476, 7.501], [10.624, 11.252, 7.501], [1.659, 4.567, 9.017], [1.659, 10.343, 9.017], [7.324, 4.567, 9.017], [7.324, 10.343, 9.017], [1.191, 1.709, 8.992], [1.191, 7.485, 8.992], [6.856, 1.709, 8.992], [6.856, 7.485, 8.992], [2.867, 2.889, 9.463], [2.867, 8.665, 9.463], [8.531, 2.889, 9.463], [8.531, 8.665, 9.463], [11.274, 0.015, 9.402], [11.274, 5.791, 9.402], [5.61, 0.015, 9.402], [5.61, 5.791, 9.402], [3.99, 1.208, 9.883], [3.99, 6.984, 9.883], [9.655, 1.208, 9.883], [9.655, 6.984, 9.883], [4.49, 4.072, 9.923], [4.49, 9.847, 9.923], [10.155, 4.072, 9.923], [10.155, 9.847, 9.923], [2.88, 5.53, 11.47], [2.88, 11.305, 11.47], [8.544, 5.53, 11.47], [8.544, 11.305, 11.47], [5.61, 2.636, 11.471], [5.61, 8.411, 11.471], [11.275, 2.636, 11.471], [11.275, 8.411, 11.471], [2.289, 3.058, 11.447], [2.289, 8.834, 11.447], [7.954, 3.058, 11.447], [7.954, 8.834, 11.447], [0.55, 0.185, 11.461], [0.55, 5.961, 11.461], [6.215, 0.185, 11.461], [6.215, 5.961, 11.461], [4.507, 4.068, 13.063], [4.507, 9.844, 13.063], [10.172, 4.068, 13.063], [10.172, 9.844, 13.063], [3.99, 1.18, 13.063], [3.99, 6.956, 13.063], [9.654, 1.18, 13.063], [9.654, 6.956, 13.063], [0.0, 0.0, 13.481], [0.0, 5.776, 13.481], [5.665, 0.0, 13.481], [5.665, 5.776, 13.481], [2.832, 2.888, 13.481], [2.832, 8.664, 13.481], [8.497, 2.888, 13.481], [8.497, 8.664, 13.481], [1.173, 1.698, 13.931], [1.165, 7.481, 13.92], [6.83, 1.702, 13.913], [6.832, 7.475, 13.916], [1.674, 4.587, 13.908], [1.672, 10.369, 13.913], [7.336, 4.585, 13.905], [7.331, 10.36, 13.906], [2.787, 0.264, 15.499], [2.802, 6.025, 15.491], [8.426, 0.237, 15.494], [8.438, 6.034, 15.485], [0.052, 3.142, 15.501], [0.058, 8.92, 15.491], [5.736, 3.131, 15.493], [5.726, 8.922, 15.484], [3.39, 2.726, 15.525], [3.383, 8.482, 15.49], [9.04, 2.678, 15.509], [9.042, 8.504, 15.503], [5.126, 5.568, 15.514], [5.138, 11.398, 15.51], [10.787, 5.602, 15.496], [10.758, 11.379, 15.505], [1.706, 4.629, 17.122], [1.659, 10.384, 17.064], [7.362, 4.593, 17.105], [7.349, 10.364, 17.155], [1.149, 1.733, 17.153], [1.141, 7.522, 17.173], [6.813, 1.706, 17.153], [6.81, 7.496, 17.1], [2.852, 2.924, 17.541], [2.832, 8.708, 17.486], [8.49, 2.85, 17.534], [8.521, 8.642, 17.53], [-0.012, -0.002, 17.5], [0.014, 5.789, 17.495], [5.67, 11.547, 17.545], [5.68, 5.742, 17.552], [3.99, 1.192, 17.963], [3.985, 6.955, 17.888], [9.639, 1.156, 17.979], [9.635, 6.924, 17.866], [4.52, 4.075, 18.024], [4.495, 9.87, 17.859], [10.196, 4.037, 17.869], [10.19, 9.819, 17.943], [2.887, 5.638, 19.534], [2.93, 11.386, 19.571], [8.584, 5.461, 19.393], [8.502, 11.209, 19.532], [5.676, 2.564, 19.564], [5.628, 8.408, 19.359], [11.238, 2.64, 19.476], [11.39, 8.471, 19.53], [2.297, 3.136, 19.582], [2.382, 8.966, 19.519], [7.978, 3.098, 19.572], [7.984, 8.766, 19.592], [0.498, 0.127, 19.53], [0.444, 5.956, 19.532], [6.172, 0.028, 19.61], [6.313, 5.989, 19.54], [4.174, 1.406, 21.24], [4.118, 7.143, 20.876], [10.328, 4.037, 21.125], [9.992, 9.984, 21.294], [1.592, 10.224, 21.894], [1.677, 4.538, 22.135], [1.228, 1.565, 21.863], [1.25, 7.443, 21.616], [0.069, 11.431, 21.469], [0.096, 5.699, 21.556], [2.922, 8.598, 21.541], [2.74, 2.849, 21.53], [17.027, 11.23, 22.161], [17.198, 6.131, 22.063], [16.702, 14.486, 23.344], [13.704, 11.595, 23.683], [11.623, 8.527, 23.437], [11.314, 14.485, 23.388], [20.106, 11.538, 23.341], [19.733, 8.28, 21.956], [19.629, 14.902, 22.174], [18.76, 13.429, 25.664], [18.562, 9.253, 25.368], [17.825, 5.752, 25.556], [14.661, 13.475, 25.855], [14.913, 9.036, 25.494], [13.974, 5.351, 24.155], [11.017, 13.593, 26.298], [10.864, 10.086, 25.894], [10.096, 5.984, 25.16], [16.528, 11.534, 28.155], [16.528, 7.684, 28.155], [16.528, 15.385, 28.155], [12.752, 11.534, 28.155], [12.752, 7.684, 28.155], [12.752, 15.385, 28.155], [20.305, 11.534, 28.155], [20.305, 7.684, 28.155], [20.305, 15.385, 28.155], [18.417, 13.46, 30.771], [18.417, 9.609, 30.771], [18.417, 5.759, 30.771], [14.64, 13.46, 30.771], [14.64, 9.609, 30.771], [14.64, 5.759, 30.771], [10.864, 13.46, 30.771], [10.864, 9.609, 30.771], [10.864, 5.759, 30.771]]}, "notes_on_the_results": {"warnings": ["The first layer's atoms have moved sideways against one another by 1.1 Å in rms, so that layer has turned or rearranged under the rest of the film, and the results are for that structure. In PET-MAD this placing takes 1.14 J/m² to part, against a median of 0.97 for all 16.", "The ceramic's top, from which the height is taken, is at its highest O, and 0.38 Å above the bare face's. Of the atoms in its outer 1 Å, 6 of 8 O have risen by 0.11 to 0.39 Å, 2 of 4 Sc have risen by 0.11 to 0.12 Å and 1 of 8 O has sunk by 0.14 Å. The rest have kept their heights within 0.1 Å.", "The interface on the other reconstruction lies within 0.1 J/m² of this one, which is too near to tell which would form. It has a height of 1.47 Å. It has a barrier of 1.71 eV.", "The face's reconstructions come from short searches, so the film or the bare face may prefer yet another.", "To fit the cell, the film's area is enlarged by over 5%. The metal's surface energy is that strained film's. The comparison with measurements used unstrained ones, so it doesn't test this one.", "The work to part, the contact angle and any cap on the work of adhesion are the strained film's too. A thick film or a drop would shed the strain, and its values would need a less strained cell."]}, "run_times": ["search of a film's placings with PET-MAD (196 atoms): 287 s on 16 vCPUs (AMD EPYC).", "r²SCAN+rVV10 relaxation of a slab, 5 runs (36 to 196 atoms): 109 to 1,621 s each on 16 vCPUs (AMD EPYC, Intel Xeon).", "r²SCAN+rVV10 single point of a bare slab, 2 runs (160 atoms): 219 to 239 s each on 16 vCPUs (Intel Xeon).", "r²SCAN+rVV10 single point of a bare film in the DFT code, 2 runs (36 atoms): 65 to 84 s each on 16 vCPUs (Intel Xeon).", "r²SCAN+rVV10 single point of a joined cell, 2 runs (196 atoms): 238 to 265 s each on 32 vCPUs (Intel Xeon).", "r²SCAN+rVV10 single point of a crystal (20 atoms): 7 s on 16 vCPUs (AMD EPYC).", "HSE06 single point of a crystal (20 atoms): 34 s on 16 vCPUs (Intel Xeon).", "search of a film's placings with PET-MAD (196 atoms): 219 s on 16 vCPUs (AMD EPYC).", "r²SCAN+rVV10 relaxation of a joined cell (196 atoms): 540 s on 32 vCPUs (AMD EPYC).", "r²SCAN+rVV10 relaxation of a bare slab, 2 runs (160 atoms): 127 to 2,800 s each on 16 vCPUs (Intel Xeon).", "r²SCAN+rVV10 relaxation of a bare film in the DFT code, 2 runs (36 atoms): 293 to 1,732 s each on 16 vCPUs (Intel Xeon).", "r²SCAN+rVV10 relaxation of a metal's crystal and slab, 2 runs (8 atoms): 23 to 54 s each on 16 vCPUs (AMD EPYC, Intel Xeon)."]}